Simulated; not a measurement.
{"material": "amorphous SiO₂/largely crystalline HfO₂ with an oxide layer of 75% Ca and 25% Ra", "family": "dipole layers between amorphous silica and largely crystalline hafnia", "design": {"dopant": "Ca", "codopant": "Ra", "share": 25}, "added_cations_1e14_per_cm2": {"Ca": 5.44, "Ra": 1.81}, "method": "Learned potentials made this structure. NEP89 quenched the two films, and PET-MAD relaxed them, and then, with every mass set to 25 u, melted the middle of the stack at 5000 K, held it at 3200 K for 4.5 ps, cooled it to 1400 K in 9 ps and then to 100 K, and relaxed it. r²SCAN at 500 eV (PAW, Γ point, dipole correction) then relaxed it for up to 12 steps, towards 0.12 eV/Å. Atoms tagged 0 stayed where the potentials put them, and those tagged 2 moved as one body. The undoped stacks' and crystalline oxides' values were calculated beforehand in the DFT code, with the same PAW files. A threshold shift is the vacuum step of a blank, which is the same stack with a layer of HfO₂, less this stack's.", "check_against_measurements": "This method missed its check: for six elements, differences between mean shifts were 0.32 V off, where 0.25 was allowed and predicting no change gives 0.44. That supports a large change's direction, and not its size. The other quantities are unchecked. No measured shift was compared for Ca. No measured shift was compared for Ra.", "limits": "There is no silicon channel, gate metal or fixed charge, and the layer was put at the interface by hand. The potentials have no explicit long-range electrostatics. PET-MAD's energies favour large dipoles more than r²SCAN's do, so it probably exaggerates differences between layers. The slab's free faces can set its gap. The melt's height is fixed by an assumed volume for each oxide, which the added thickness mostly repeats.", "note": "This is one small glass. Its step scatters from glass to glass by 0.6 to 1.2 V, depending on the layer, so only the mean of many is a prediction. A state's shares are as the DFT code divides it among the atoms, and another division would give other shares.", "zero_of_the_shifts": "The blank only adds HfO₂ to HfO₂, which should shift nothing, yet its vacuum step lies 0.26 ± 0.05 V from that of the stack with no layer, for an unknown cause. So the zero of these shifts is unsure by about that much, and those from the blank were mostly more negative than the measured ones.", "threshold_shift_of_all_cells_V": {"mean": -1.107, "standard_error": 0.083, "cells": 127, "mean_from_the_stack_with_no_layer": -0.846}, "r2SCAN": {"vacuum_step_hafnia_less_silica_eV": -0.59, "slab_gap_eV": 4.241, "highest_filled_state_shares": {"Si": 0.0, "O": 0.94, "Hf": 0.04, "Ca": 0.02, "Ra": 0.01}, "lowest_empty_state_shares": {"Si": 0.0, "O": 0.39, "Hf": 0.6, "Ca": 0.0, "Ra": 0.0}, "threshold_shift_V": -0.815, "largest_force_left_eV_per_angstrom": 0.078, "dopants": {"Ca": {"effective_coordination_number": 4.11, "oxygen_bond_angstrom": 2.277, "share_of_its_oxygens_on_Si": 0.32, "share_of_its_oxygens_on_Hf": 0.77}, "Ra": {"effective_coordination_number": 7.4, "oxygen_bond_angstrom": 2.834, "share_of_its_oxygens_on_Si": 0.29, "share_of_its_oxygens_on_Hf": 0.76}}, "Si_O_Si_bridges": 45, "oxygens_on_one_Si": 6, "O_O_bonds": 0}, "structure_from_the_learned_potentials": {"cell_angstrom": [10.5, 10.5, 29.0], "elements": "Si O Si O O Si Si O Si O O O O Si O Si O O O O Si O Si O O Si Si Si O O O O Si O O Si O O O Si O O O Si O Si O O O O O O O Si Si O O O O O O O Si Si Si O Si O O Si O O O Hf O O O Hf Hf O Hf O O O O O O O O O O Hf O O O Hf O O O Hf O O O O O Hf O O O Hf O Hf O Hf Hf O Hf O O O O O Hf Hf O Hf Hf O O O Hf O Hf Hf O O Hf O O O Hf O Hf Hf O Ca Ca O O Ca O Ca Ca O Ra Ra O O O Ca", "tags": "0000110001101111111110100001111010101101010011010100110011100000000011001221112122121221222111111121221122212212212212111222111122122112212221111111111111111111", "positions_angstrom": [[4.75, 7.036, 8.723], [2.42, 5.132, 5.977], [0.911, 1.338, 6.242], [9.968, 1.146, 5.473], [8.009, 8.524, 11.466], [7.333, 5.636, 9.379], [4.015, 5.354, 6.354], [6.361, 6.863, 8.933], [9.177, 10.267, 5.906], [10.126, 7.9, 9.828], [5.684, 0.794, 11.921], [8.077, 5.046, 8.075], [2.025, 3.895, 12.618], [4.291, 0.692, 11.083], [6.3, 4.622, 10.143], [9.798, 6.064, 13.725], [3.067, 4.227, 10.256], [9.949, 7.082, 12.426], [4.525, 0.8, 9.494], [2.057, 8.756, 9.679], [1.73, 4.717, 9.467], [4.184, 5.686, 7.963], [3.018, 8.329, 10.906], [8.884, 2.545, 8.188], [4.571, 6.675, 5.566], [6.017, 2.934, 6.33], [1.333, 4.062, 6.57], [7.068, 1.543, 11.46], [2.556, 7.694, 12.27], [6.292, 5.708, 12.569], [3.754, 9.715, 11.466], [9.097, 10.41, 7.546], [0.471, 3.808, 12.03], [2.568, 8.235, 5.586], [0.062, 2.271, 11.972], [8.727, 3.839, 7.214], [0.211, 10.176, 12.306], [7.028, 1.353, 9.838], [7.56, 3.459, 6.125], [9.131, 7.472, 11.055], [10.188, 4.301, 6.577], [7.116, 3.07, 11.999], [1.618, 2.688, 5.736], [0.97, 7.788, 8.938], [1.615, 6.29, 9.099], [9.964, 0.83, 11.548], [4.386, 8.223, 7.662], [8.385, 0.853, 12.048], [6.209, 0.022, 7.581], [9.878, 0.724, 9.945], [0.701, 8.116, 7.404], [10.209, 9.089, 5.385], [0.506, 4.37, 10.491], [3.238, 3.423, 11.646], [6.171, 10.5, 5.951], [0.667, 1.459, 7.841], [8.402, 6.108, 10.478], [4.673, 3.807, 12.212], [4.25, 7.438, 10.23], [5.818, 1.536, 5.49], [7.659, 10.104, 5.376], [1.819, 3.884, 8.092], [4.148, 8.184, 6.04], [5.887, 1.155, 8.691], [1.2, 8.951, 6.1], [4.926, 4.071, 5.937], [9.696, 1.158, 8.432], [5.078, 9.391, 5.45], [10.052, 4.604, 13.044], [6.132, 4.335, 11.732], [1.77, 10.483, 6.111], [5.759, 2.565, 7.9], [1.755, 7.618, 20.027], [4.264, 2.406, 23.2], [0.264, 9.41, 21.612], [9.217, 8.209, 16.333], [1.813, 4.28, 19.864], [8.238, 8.09, 18.058], [6.93, 7.656, 22.097], [0.456, 6.436, 14.809], [4.267, 5.905, 23.199], [3.121, 0.657, 23.622], [6.408, 0.67, 19.891], [5.563, 7.655, 23.57], [0.87, 0.523, 15.223], [0.266, 5.908, 21.611], [5.515, 9.409, 21.613], [6.893, 7.799, 19.961], [0.312, 4.156, 23.566], [8.04, 2.406, 21.808], [8.043, 5.907, 21.806], [5.643, 2.511, 19.446], [6.156, 8.028, 14.252], [8.87, 0.913, 16.711], [6.608, 9.248, 17.708], [2.779, 6.059, 19.161], [2.05, 1.837, 17.186], [6.462, 4.075, 15.338], [8.371, 4.156, 23.619], [5.975, 6.022, 19.368], [5.512, 2.408, 21.613], [3.123, 7.657, 23.621], [3.71, 0.173, 14.976], [6.787, 4.187, 19.994], [0.261, 2.405, 21.609], [9.516, 2.405, 23.196], [3.12, 4.157, 23.624], [4.41, 7.421, 19.268], [5.562, 4.155, 23.569], [9.519, 9.405, 23.2], [6.646, 2.487, 17.705], [9.516, 5.905, 23.197], [0.314, 0.657, 23.569], [6.358, 6.014, 14.578], [1.679, 4.157, 22.096], [2.793, 9.407, 21.809], [5.338, 9.312, 19.232], [5.515, 5.906, 21.612], [9.407, 3.241, 15.606], [4.047, 9.967, 17.867], [4.462, 4.916, 18.594], [8.373, 0.658, 23.624], [4.266, 9.407, 23.198], [6.929, 0.656, 22.098], [10.378, 2.474, 18.437], [0.483, 9.135, 19.488], [0.036, 1.879, 16.408], [4.45, 5.791, 15.201], [2.79, 2.407, 21.811], [2.794, 5.905, 21.81], [2.552, 10.386, 16.502], [5.563, 0.658, 23.571], [1.679, 0.656, 22.094], [0.65, 7.601, 16.581], [9.088, 9.585, 19.2], [8.041, 9.407, 21.816], [1.681, 7.656, 22.095], [3.821, 2.274, 19.028], [8.372, 7.654, 23.623], [0.314, 7.658, 23.568], [6.929, 4.156, 22.095], [1.101, 9.366, 17.632], [7.548, 2.457, 15.844], [1.821, 2.288, 19.159], [8.373, 6.188, 14.41], [4.52, 4.014, 16.472], [2.093, 10.014, 13.498], [10.122, 7.318, 18.56], [7.337, 6.227, 17.935], [5.998, 8.022, 12.006], [3.187, 1.782, 11.549], [2.675, 6.624, 14.222], [8.463, 1.113, 18.831], [1.888, 6.19, 17.455], [9.527, 4.884, 19.233], [8.786, 9.615, 14.197], [6.913, 0.958, 14.829], [2.073, 8.516, 15.438], [1.48, 0.495, 19.953], [5.618, 9.822, 15.654]]}, "structure_after_r2SCAN": {"cell_angstrom": [10.5, 10.5, 29.0], "elements": "Si O Si O O Si Si O Si O O O O Si O Si O O O O Si O Si O O Si Si Si O O O O Si O O Si O O O Si O O O Si O Si O O O O O O O Si Si O O O O O O O Si Si Si O Si O O Si O O O Hf O O O Hf Hf O Hf O O O O O O O O O O Hf O O O Hf O O O Hf O O O O O Hf O O O Hf O Hf O Hf Hf O Hf O O O O O Hf Hf O Hf Hf O O O Hf O Hf Hf O O Hf O O O Hf O Hf Hf O Ca Ca O O Ca O Ca Ca O Ra Ra O O O Ca", "tags": "0000110001101111111110100001111010101101010011010100110011100000000011001221112122121221222111111121221122212212212212111222111122122112212221111111111111111111", "positions_angstrom": [[4.75, 7.036, 8.723], [2.42, 5.132, 5.977], [0.911, 1.338, 6.242], [9.968, 1.146, 5.473], [7.985, 8.476, 11.452], [7.322, 5.625, 9.382], [4.015, 5.354, 6.354], [6.361, 6.863, 8.933], [9.177, 10.267, 5.906], [10.131, 7.886, 9.831], [5.648, 0.792, 11.887], [8.077, 5.046, 8.075], [1.993, 3.884, 12.576], [4.26, 0.68, 11.056], [6.287, 4.61, 10.138], [9.762, 5.922, 13.653], [3.073, 4.285, 10.252], [9.937, 7.019, 12.417], [4.52, 0.77, 9.466], [2.072, 8.754, 9.64], [1.725, 4.717, 9.458], [4.184, 5.686, 7.963], [3.014, 8.316, 10.877], [8.884, 2.545, 8.188], [4.571, 6.675, 5.566], [6.017, 2.934, 6.33], [1.333, 4.062, 6.57], [7.06, 1.508, 11.464], [2.539, 7.63, 12.21], [6.274, 5.658, 12.582], [3.711, 9.707, 11.445], [9.097, 10.41, 7.546], [0.446, 3.714, 11.966], [2.568, 8.235, 5.586], [0.124, 2.161, 11.932], [8.727, 3.839, 7.214], [0.189, 10.045, 12.205], [7.028, 1.338, 9.833], [7.56, 3.459, 6.125], [9.126, 7.443, 11.05], [10.188, 4.301, 6.577], [7.111, 3.042, 11.982], [1.618, 2.688, 5.736], [0.97, 7.788, 8.938], [1.598, 6.284, 9.086], [9.951, 0.746, 11.526], [4.386, 8.223, 7.662], [8.382, 0.817, 12.04], [6.209, 0.022, 7.581], [9.852, 0.686, 9.923], [0.701, 8.116, 7.404], [10.209, 9.089, 5.385], [0.496, 4.288, 10.432], [3.224, 3.422, 11.609], [6.171, 10.5, 5.951], [0.667, 1.459, 7.841], [8.412, 6.079, 10.46], [4.66, 3.771, 12.187], [4.25, 7.428, 10.219], [5.818, 1.536, 5.49], [7.659, 10.104, 5.376], [1.819, 3.884, 8.092], [4.148, 8.184, 6.04], [5.887, 1.155, 8.691], [1.2, 8.951, 6.1], [4.926, 4.071, 5.937], [9.696, 1.158, 8.432], [5.078, 9.391, 5.45], [9.938, 4.492, 12.896], [6.125, 4.304, 11.728], [1.77, 10.483, 6.111], [5.759, 2.565, 7.9], [1.748, 7.32, 19.881], [4.247, 2.102, 23.048], [0.247, 9.106, 21.459], [9.239, 7.951, 16.225], [1.785, 3.982, 19.722], [8.233, 7.803, 17.918], [6.913, 7.352, 21.945], [0.465, 6.159, 14.718], [4.25, 5.601, 23.046], [3.104, 0.353, 23.469], [6.375, 0.384, 19.738], [5.546, 7.351, 23.417], [0.823, 0.221, 15.136], [0.249, 5.604, 21.459], [5.498, 9.105, 21.461], [6.895, 7.488, 19.806], [0.294, 3.852, 23.414], [8.023, 2.102, 21.656], [8.025, 5.603, 21.654], [5.596, 2.229, 19.282], [6.115, 7.897, 14.269], [8.804, 0.697, 16.514], [6.624, 9.001, 17.578], [2.767, 5.759, 19.04], [2.025, 1.58, 17.05], [6.46, 3.917, 15.242], [8.354, 3.853, 23.467], [5.964, 5.717, 19.192], [5.495, 2.104, 21.46], [3.105, 7.354, 23.468], [3.658, -0.074, 14.859], [6.788, 3.885, 19.829], [0.244, 2.102, 21.456], [9.499, 2.102, 23.044], [3.103, 3.853, 23.472], [4.411, 7.121, 19.098], [5.545, 3.852, 23.417], [9.502, 9.102, 23.047], [6.539, 2.186, 17.508], [9.498, 5.602, 23.044], [0.297, 0.354, 23.416], [6.35, 5.895, 14.624], [1.662, 3.853, 21.943], [2.775, 9.104, 21.657], [5.346, 9.022, 19.084], [5.498, 5.602, 21.46], [9.414, 2.972, 15.363], [4.061, 9.705, 17.725], [4.444, 4.587, 18.469], [8.356, 0.355, 23.472], [4.249, 9.103, 23.046], [6.912, 0.353, 21.946], [10.327, 2.186, 18.289], [0.452, 8.846, 19.359], [-0.001, 1.637, 16.255], [4.422, 5.585, 15.126], [2.772, 2.104, 21.658], [2.776, 5.602, 21.657], [2.526, 10.119, 16.397], [5.545, 0.354, 23.418], [1.662, 0.352, 21.942], [0.649, 7.315, 16.493], [9.08, 9.337, 19.03], [8.024, 9.103, 21.663], [1.664, 7.353, 21.943], [3.77, 1.964, 18.928], [8.355, 7.35, 23.471], [0.296, 7.354, 23.415], [6.911, 3.853, 21.943], [1.121, 9.067, 17.526], [7.521, 2.264, 15.668], [1.774, 1.994, 19.02], [8.354, 6.052, 14.36], [4.495, 3.747, 16.323], [2.015, 9.734, 13.442], [10.091, 7.045, 18.454], [7.252, 5.971, 17.7], [5.987, 7.947, 12.053], [3.161, 1.797, 11.454], [2.668, 6.392, 14.108], [8.394, 0.831, 18.63], [1.858, 5.867, 17.353], [9.542, 4.59, 19.168], [8.771, 9.434, 14.135], [6.817, 0.84, 14.626], [2.067, 8.236, 15.339], [1.46, 0.196, 19.81], [5.597, 9.711, 15.606]]}, "run_times": ["melt and quench of 2 cells with the learned potential PET-MAD, 64 runs (160 atoms): 3,443 to 6,582 s each on 4 vCPUs (AMD EPYC, Intel Xeon).", "r²SCAN relaxation, 127 runs (160 atoms): 231 to 2,718 s each on 16 vCPUs (AMD EPYC, Intel Xeon).", "HSE06 single point, 4 runs (160 atoms): 812 to 946 s each on 16 vCPUs (Intel Xeon)."]}